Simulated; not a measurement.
{"formula": "Mg(NO3)2", "space_group": "P-3m1", "property": "effective masses", "method": {"name": "r²SCAN+rVV10 without spin–orbit coupling or phonons, as the bare bands' conductivity masses, averaged over each edge's carriers at 300 K", "program": "The DFT code and BoltzTraP2 26.3.1", "known_error": "In our tests against HSE06 with spin–orbit coupling, r²SCAN's mean masses were 8% off for the electrons of 12 semiconductors and 13% off for the holes of nine, which were mostly too light."}, "notes": ["A carrier's mass is the harmonic mean over directions.", "The distance to the next band is the least at one k-point, among the states within 0.1 eV of the edge.", "The remaining notes are on the crystal's structure and ground state.", "The gap in r²SCAN+rVV10 is typically 20 to 30% too narrow, by our tests."], "caution": "The crystal's structure or ground state is in some doubt; see the notes after the results.", "values": {"electron_mass_mₑ": 1.2, "electron_masses_by_direction_mₑ": {"in the ab plane": 0.99, "along c": 2.0}, "electron_density_of_states_mass_mₑ": 1.2, "effective_density_of_conduction_states_at_300_K_per_cm3": 3.4e+19, "conduction_bottom_at": "Γ", "distance_to_the_next_conduction_band_eV": 1.47, "hole_mass_mₑ": 2.3, "hole_masses_by_direction_mₑ": {"in the ab plane": 1.6, "along c": 9.5}, "hole_density_of_states_mass_mₑ": 2.7, "effective_density_of_valence_states_at_300_K_per_cm3": 1.1e+20, "valence_top_at": "Γ", "distance_to_the_next_valence_band_eV": 0.19}, "structure": {"cell": {"a": 5.018, "c": 5.03}, "sites": [["Mg", "1a", 0, 0, 0], ["N", "2d", "1/3", "2/3", 0.2331], ["O", "6i", 0.1903, 0.8097, 0.2389]], "relaxed_in": "r²SCAN+rVV10", "starting_structure": "a calculated one from the Alexandria database"}, "ground_state": {"method": "r²SCAN+rVV10", "program": "dft", "energy_above_hull_meV_per_atom": 79, "magnetic_order": "none"}, "notes_on_the_results": {"notes": ["The remaining notes are on the crystal's structure and ground state.", "The crystal lies 79 meV per atom above another structure of this formula, one from the Materials Project in space group Pa-3."]}, "run_times": {"this_property": ["r²SCAN+rVV10 single point with band energies, 3 runs (9 atoms, 5×5×5 k-mesh): from 6 s (bands at 93 k-points) to 8 s (bands at 65 k-points) on 4 vCPUs, summing to 20 s.", "r²SCAN+rVV10 single point with band energies, 2 runs (9 atoms, 5×5×5 k-mesh, bands at 320 k-points): 6 to 14 s each on 16 vCPUs (Intel Xeon).", "BoltzTraP2, band interpolation and Boltzmann transport (9 atoms, 3 bands, 170 irreducible k-points): 7 s on 4 vCPUs (AMD EPYC).", "Together these used 7.1 vCPU-minutes."]}}